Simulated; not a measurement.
{"formula": "Pd6In2B", "space_group": "P4/mmm", "property": "plasma frequency and Fermi velocity", "method": {"name": "r²SCAN", "program": "The DFT code and BoltzTraP2 26.3.1", "known_error": "In our tests on 28 metals, its plasma frequencies missed the measured ones by 13% in the median and were mostly too high, most of all in the magnets Fe and FeSn, at 1.7 and 2.6 times the measured."}, "notes": ["BoltzTraP2 interpolated the bands from 147 irreducible k-points. The sums over the Fermi surface are at 300 K, without spin–orbit coupling. The plasma frequency is Drude's, unscreened. All electrons are taken to have one mean free path λ, which isn't calculated. Correlations that make electrons heavier are left out."], "structure": {"cell": {"a": 4.198, "c": 7.809}, "sites": [["Pd", "2e", 0, 0.5, 0.5], ["Pd", "2f", 0, 0.5, 0], ["Pd", "2g", 0, 0, 0.2593], ["In", "2h", 0.5, 0.5, 0.2633], ["B", "1a", 0, 0, 0]], "relaxed_in": "r²SCAN", "starting_structure": "a calculated one, made by putting other elements into a structure from the Materials Project or the Crystallography Open Database and relaxing it with the learned potential PET-OMat"}, "values": {"plasma_frequency_eV": 3.67, "rms_fermi_velocity_1e5_m_per_s": 4.52, "resistivity_times_mean_free_path_1e-16_ohm_m2": 18.5, "lowest_plasma_frequency_eV": 3.26, "highest_plasma_frequency_eV": 3.86, "resistivity_times_mean_free_path_along_best_axis_1e-16_ohm_m2": 17.0, "resistivity_times_mean_free_path_along_worst_axis_1e-16_ohm_m2": 22.3}, "ground_state": {"method": "r²SCAN", "program": "dft", "energy_above_hull_meV_per_atom": 61, "magnetic_order": "none"}, "notes_on_the_results": {"notes": ["The plasma frequency is 3.86 eV in the ab plane and 3.26 along c, with a root mean square of 3.67. On their own k-mesh, these sums have 0.38 states per eV and atom at the Fermi level.", "The resistivity times λ is 17.0 × 10⁻¹⁶ Ω m² in the ab plane and 22.3 along c, with a harmonic mean of 18.5.", "The remaining notes are on the crystal's structure and ground state.", "The crystal lies 61 meV per atom above another structure of this formula, one from Alexandria in space group Fm-3m."]}, "run_times": {"this_property": ["r²SCAN single point with band energies (9 atoms, 384 k-points, bands at 65 k-points): 17 s on 4 vCPUs (AMD EPYC).", "r²SCAN single point with band energies, 2 runs (9 atoms, 384 k-points): 10 s (bands at 147 k-points) and 18 s (bands at 320 k-points) on 16 vCPUs (AMD EPYC).", "BoltzTraP2, band interpolation and Boltzmann transport, 2 runs (9 atoms, 5 bands): 6 s (65 irreducible k-points) and 6 s (147 irreducible k-points) on 4 vCPUs (AMD EPYC).", "Together these used 9.4 vCPU-minutes."]}}